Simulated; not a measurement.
{"formula": "Fe3NiRh2", "space_group": "Cmmm", "property": "electric field gradients and quadrupole couplings", "method": {"name": "r²SCAN", "program": "our DFT code", "known_error": "In our tests on 74 crystals, none a known magnet or with a U, 83 quadrupole couplings lay typically 10% from the measured ones, but small ones can be far off, and in four salts with nearly degenerate d orbitals Fe's Mössbauer splittings were mostly 1.6 to 3 times too large."}, "notes": ["The gradients are for atoms at rest. Vzz is the tensor's principal value of largest size. A coupling is the size of eQVzz/h, for the isotope's tabulated quadrupole moment Q (Stone, IAEA, INDC(NDS)-0833, 2021). A site's number counts its element's sites in the structure's order.", "The gradient at Ni is less sure than the known error says. In our repeats of gradients over 0.3 × 10²¹ V/m² that passed our other checks, our DFT code's and VASP's sizes differed by over a quarter at 17 of 48 sites of Ni and 12 of 44 of Ir, against 4% of all others.", "The gradients are those of the magnetic state, whose order, uneven filling of the orbitals or slight distortion can give a site a gradient or an asymmetry that the structure's symmetry forbids. Where it makes a site's atoms differ, the largest is given. An NQR line leaves out the hyperfine field of that order, which would split it.", "The remaining notes are on the crystal's structure and ground state.", "r²SCAN puts the magnetic metals Cr, Fe and Co too low in energy beside many of their compounds, so one that has been made can seem unstable, most of all where that element is among its competing phases.", "r²SCAN can give a metal moments that are too large, or that the real one lacks, and can choose the wrong order."], "caution": "The crystal's structure or ground state is in some doubt; see the notes after the results.", "values": {"sites": {"Fe1": {"Vzz_1e21_V_per_m2": 0.83, "asymmetry": 0.79}, "Fe2": {"Vzz_1e21_V_per_m2": -1.1, "asymmetry": 0.2}, "Ni": {"Vzz_1e21_V_per_m2": -6.07, "asymmetry": 0.04, "Vzz_axis": "along c", "isotope": "61Ni", "quadrupole_coupling_size_MHz": 23.8, "highest_NQR_line_MHz": 11.9}, "Rh1": {"Vzz_1e21_V_per_m2": 0.66, "asymmetry": 0.43}, "Rh2": {"Vzz_1e21_V_per_m2": 4.72, "asymmetry": 0.11}, "Rh3": {"Vzz_1e21_V_per_m2": 2.86, "asymmetry": 0.19}}}, "structure": {"cell": {"a": 4.031, "b": 12.085, "c": 6.325}, "sites": [["Fe", "4k", 0, 0, 0.247], ["Fe", "8n", 0, 0.3303, 0.2434], ["Ni", "4i", 0, 0.1689, 0], ["Rh", "2b", 0.5, 0, 0], ["Rh", "2c", 0.5, 0, 0.5], ["Rh", "4j", 0, 0.1665, 0.5]], "relaxed_in": "r²SCAN", "starting_structure": "a calculated one from the Alexandria database"}, "ground_state": {"method": "r²SCAN", "program": "our DFT code", "energy_above_hull_meV_per_atom": 79, "magnetic_order": "ferromagnetic"}, "notes_on_the_results": {"notes": ["By Löwdin's projections, Ni's d orbitals hold 8.80 electrons, and dxy + dx²−y² − (dxz + dyz)/2 − dz² is −0.19, with z along the axis of Vzz. These counts move charge from anions to cations, so they compare only between sites with like neighbours, and to about 0.03 electron. A positive imbalance makes Vzz more positive, but uneven p orbitals, which aren't counted, often outweigh it.", "At Fe1, Fe2, Rh1, Rh2 and Rh3, a coarser mesh of k-points may change the gradient by up to a quarter, or by 0.04 × 10²¹ V/m² where it is small.", "The remaining notes are on the crystal's structure and ground state.", "The crystal's relaxation moved far from the starting structure.", "The ground state leaves out spin–orbit coupling, which is strong on Rh, and can change or remove the moments, and with them the order and any gap."]}, "run_times": {"this_property": ["Our DFT code, r²SCAN single point with electric field gradients, 2 runs (12 atoms, spin-polarised): 74 s (540 k-points) and 2.1 min (1,280 k-points) on 16 vCPUs (Intel Xeon).", "Our DFT code, r²SCAN single point (12 atoms, 540 k-points, spin-polarised): 89 s on 16 vCPUs (Intel Xeon).", "Together these used 77 vCPU-minutes."]}}